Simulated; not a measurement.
{"formula": "Mg4Cu2Zn3", "space_group": "C2/m", "property": "optical response and colour of a metal", "method": {"name": "r²SCAN", "program": "dft", "known_error": "In our tests on 21 metals, its reflectance near 633 nm missed the measured one by 4 percentage points in the median, but by 19 to 28 in copper, TiN and AuAl₂, and in an earlier test by 38 in VN."}, "notes": ["The spectrum is that of independent particles, without local fields or spin–orbit coupling. The free electrons' damping isn't calculated, but taken as 0.1 eV. The transitions between bands are smeared by 0.1 eV, and their lifetimes, which would smooth peaks and dips, are left out.", "A reflectance is a flat surface's at normal incidence, and the colour is that of its mirror reflection in daylight. They and ε are means over polarisations. The film is free-standing and has that mean ε, and the sunlight is AM1.5G. The sphere is far smaller than the wavelength, and a value for a range is a mean over photon energy.", "r²SCAN puts the filled d bands of Cu too high, so any transitions from them begin too low, in a true metal by some tenths of an eV.", "The lowest plasmon is taken as the first energy at which ε₁ rises through zero with an ε₂ under 2, or under 5 if that zero is sharp. The strongest peak of energy loss can lie far higher. Over 8 eV ε₁ often grazes zero, so the plasmon can be many eV wide, and another zero could have counted. Its energy hasn't been tested against measurement."], "values": {"unscreened_plasma_energy_of_free_electrons_eV": 6.55, "least_unscreened_plasma_energy_over_polarisations_eV": 5.74, "polarisation_of_plasmon_and_onset": "in the direction in which the crystal conducts best", "lowest_plasmon_eV": 12.14, "interband_onset_eV": null, "reflectance_percent": {"450 nm": 75, "550 nm": 72, "633 nm": 73, "650 nm": 73}, "permittivity_at_633_nm": {"ε1": -18, "ε2": 23}, "interband_ε2": {"0.5 eV": 73, "0.75 eV": 47, "1 eV": 36, "1.25 eV": 32, "1.5 eV": 28, "2 eV": 22, "3 eV": 9.3, "5 eV": 2.4}, "plasmonic_quality_−ε1/ε2_at_633_nm": 0.75, "colour_CIELAB": {"L*": 88, "a*": 0, "b*": -2, "C*": 2}, "sunlight_absorbed_by_an_opaque_piece_percent": 24, "daylight_through_a_10_nm_film_percent": 17, "width_of_hyperbolic_range_eV": 0.0, "absorption_of_a_small_sphere_in_water_um2_per_um3": {"400 to 700 nm": 10, "700 to 1350 nm": 3.3}, "mean_interband_ε2_from_800_to_2500_nm": 40}, "structure": {"cell": {"a": 13.279, "b": 4.231, "c": 5.47, "beta": 101.21}, "sites": [["Mg", "4i", 0.2186, 0, 0.2035], ["Mg", "4i", 0.4119, 0, 0.6198], ["Cu", "4i", 0.4056, 0, 0.0922], ["Zn", "2a", 0, 0, 0], ["Zn", "4i", 0.1317, 0, 0.6938]], "relaxed_in": "r²SCAN", "starting_structure": "a calculated one from the Alexandria database"}, "ground_state": {"method": "r²SCAN", "program": "dft", "energy_above_hull_meV_per_atom": 92, "magnetic_order": "none"}, "notes_on_the_results": {"notes": ["The free electrons' plasma energy is 6.55 eV (7.7 along b, 6.0 at 50° from c and 5.7 at 39° from a). The plasmon is given for light polarised in the direction in which the crystal conducts best. With the transitions between bands, the lowest plasmon lies at 12.14 eV, where that polarisation's ε₁ rises through zero and ε₂, with the free electrons' part, is 0.54.", "For light polarised in the direction in which the crystal conducts best, the ε₂ of the transitions between bands is already over 1 at 0.3 eV, the lowest energy that is looked at, so no onset is given. A clear window, in which it stays under 1 just above the plasmon, is looked for only where the plasmon lies under 5 eV.", "At 633 nm, depending on the polarisation, the reflectance runs from 68 to 78%, a contrast of 10 points.", "The absorption of a small sphere of it in water has no strong, clear peak between 0.5 and 5 eV, but rises to 184 μm² per μm³ by 5 eV. The sphere's plasmon needs ε₁ near −3.5 and a small ε₂."]}, "run_times": {"this_property": ["r²SCAN single point with independent-particle optics (9 atoms, 420 k-points, 210-point k-mesh for the optics, 105 bands, k·p interpolation between the k-points): 92 s on 4 vCPUs (AMD EPYC)."]}}